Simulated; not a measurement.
{"formula": "Y6Co2Sb", "space_group": "Immm", "property": "electric field gradients and quadrupole couplings", "method": {"name": "r²SCAN", "program": "dft", "known_error": "In our tests on 74 crystals, none a known magnet or with a U, 83 quadrupole couplings lay typically 10% from the measured ones, but small ones can be far off, and in four salts with nearly degenerate d orbitals Fe's Mössbauer splittings were mostly 1.6 to 3 times too large."}, "notes": ["The gradients are for atoms at rest. Vzz is the tensor's principal value of largest size. A coupling is the size of eQVzz/h, for the isotope's tabulated quadrupole moment Q (Stone, IAEA, INDC(NDS)-0833, 2021). A site's number counts its element's sites in the structure's order.", "Spin–orbit coupling is left out, which can move the gradients at and beside Sb. In our tests it moved some heavy elements' by next to nothing, and Bi's in Bi₂Se₃ by over half.", "The gradients are those of the magnetic state, whose order, uneven filling of the orbitals or slight distortion can give a site a gradient or an asymmetry that the structure's symmetry forbids. Where it makes a site's atoms differ, the largest is given. An NQR line leaves out the hyperfine field of that order, which would split it.", "The remaining notes are on the crystal's structure and ground state.", "r²SCAN puts the magnetic metals Cr, Fe and Co too low in energy beside many of their compounds, so one that has been made can seem unstable, most of all where that element is among its competing phases.", "r²SCAN can give a metal moments that are too large, or that the real one lacks, and can choose the wrong order."], "caution": "Some of these results are doubtful; see the notes after them.", "structure": {"cell": {"a": 9.442, "b": 9.729, "c": 10.081}, "sites": [["Y", "8l", 0, 0.2978, 0.2382], ["Y", "8m", 0.18, 0, 0.1735], ["Y", "8n", 0.283, 0.3195, 0], ["Co", "4g", 0, 0.1655, 0], ["Co", "4i", 0, 0, 0.3906], ["Sb", "2b", 0, 0.5, 0.5], ["Sb", "2d", 0.5, 0, 0.5]], "relaxed_in": "r²SCAN", "starting_structure": "a calculated one from the Alexandria database"}, "values": {"sites": {"Y1": {"Vzz_1e21_V_per_m2": -3.15, "asymmetry": 0.61}, "Y2": {"Vzz_1e21_V_per_m2": 2.68, "asymmetry": 0.87}, "Y3": {"Vzz_1e21_V_per_m2": -11.6, "asymmetry": 0.46}, "Co1": {"Vzz_1e21_V_per_m2": -3.83, "asymmetry": 0.07, "isotope": "59Co", "quadrupole_coupling_size_MHz": 38.8, "highest_NQR_line_MHz": 8.32}, "Co2": {"Vzz_1e21_V_per_m2": 4.88, "asymmetry": 0.89, "isotope": "59Co", "quadrupole_coupling_size_MHz": 49.6, "highest_NQR_line_MHz": 9.72}, "Sb1": {"Vzz_1e21_V_per_m2": -6.49, "asymmetry": 0.17, "Vzz_axis": "along c", "isotope": "121Sb", "quadrupole_coupling_size_MHz": 85.2, "highest_NQR_line_MHz": 25.4}, "Sb2": {"Vzz_1e21_V_per_m2": 4.03, "asymmetry": 0.41, "Vzz_axis": "towards a neighbouring Co", "isotope": "121Sb", "quadrupole_coupling_size_MHz": 52.9, "highest_NQR_line_MHz": 15.4}}}, "ground_state": {"method": "r²SCAN", "program": "dft", "energy_above_hull_meV_per_atom": 56, "magnetic_order": "antiferromagnetic"}, "notes_on_the_results": {"notes": ["By Löwdin's projections, Sb1's p orbital along the axis of Vzz holds 1.34 electrons, and the two across it 1.30 each on average; Sb2's p orbital along the axis of Vzz holds 1.25 electrons, and the two across it 1.28 each on average. These counts move charge from anions to cations, so they compare only between sites with like neighbours, and to about 0.03 electron. In our tests an imbalance of under 0.2 electron followed the gradient poorly.", "At Y1, Y2, Y3, Co1 and Co2, a coarser mesh of k-points may change the gradient by up to a quarter, or by 0.04 × 10²¹ V/m² where it is small.", "Where the asymmetry is near 1, Vzz's sign and axis say little."]}, "run_times": {"this_property": ["r²SCAN single point with electric field gradients, 2 runs (36 atoms, spin-polarised): 75 s (63 k-points) and 4.4 min (108 k-points) on 16 vCPUs.", "r²SCAN single point (36 atoms, 96 k-points, spin-polarised): 2.4 min on 16 vCPUs (AMD EPYC).", "Together these used 2.2 vCPU-hours."]}}